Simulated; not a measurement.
{"formula": "CuScOS", "space_group": "P4/nmm", "property": "phonon spectrum", "method": {"name": "harmonic phonons by finite displacements in r²SCAN", "program": "The DFT code for the forces and phonopy 4.13 for the interpolation, with our own scripts for the force constants and sums", "known_error": "In our tests of r²SCAN on insulators without moments, the highest optical frequency at Γ, without any longitudinal shift, was typically 1.3% from the measured one (91 crystals) and the entropy at 298 K 1.2% (62), with nine in ten within about 6 and 4%, but one soft polar mode was 30% too low."}, "notes": ["The force constants are from frozen waves at 8 distinct wavevectors, on a superlattice that is at least 10 Å across.", "The LO–TO splitting is from Born charges and ε∞ found by perturbation theory with r²SCAN.", "The optical frequencies at Γ are without the shift of the longitudinal modes.", "The sums over the modes are given whether or not the crystal survives to each temperature, and leave out anharmonicity and thermal expansion.", "An instability between the calculated wavevectors could be missed, as could a weak one to a uniform strain.", "The Debye temperature is that of a Debye spectrum with the same mean frequency, and can lie far from the usual one, which rests on the sound waves.", "The dispersion's lines are in the reciprocal axes of the conventional cell, and run from Γ up to the wave that doubles the primitive cell. A point with * is interpolated, which is least sure for the lowest branches, and can make a real mode imaginary. At ζ = 0 the longitudinal modes have their shift for that direction.", "The remaining notes are on the crystal's structure and ground state.", "r²SCAN puts Cu's and Ag's filled d levels too high, so such a compound's gap is typically 0.6 to 1.1 eV too narrow, and can close."], "values": {"has_imaginary_modes": false, "highest_frequency_cm-1": 668, "optical_frequencies_at_gamma_cm-1": [31, 31, 74, 108, 108, 128, 140, 140, 198, 198, 212, 212, 233, 301, 350, 369, 408, 408, 533, 592, 592], "highest_longitudinal_frequency_at_gamma_cm-1": 635, "frequencies_at_zone_boundary_cm-1": {"Z": [21, 21, 24, 24, 76, 85, 108, 108, 115, 140, 140, 202, 202, 208, 208, 268, 316, 350, 368, 409, 409, 592, 592, 635], "M": [48, 48, 49, 49, 152, 152, 157, 157, 217, 217, 250, 250, 271, 271, 275, 275, 335, 335, 371, 371, 384, 384, 668, 668], "A": [49, 49, 54, 54, 152, 152, 174, 174, 217, 217, 242, 242, 270, 270, 275, 275, 335, 335, 371, 371, 384, 384, 668, 668], "X": [66, 66, 94, 94, 122, 122, 149, 149, 158, 158, 178, 178, 243, 243, 280, 280, 336, 336, 422, 422, 508, 508, 577, 577], "R": [66, 66, 94, 94, 121, 121, 143, 143, 159, 159, 177, 177, 233, 233, 287, 287, 337, 337, 422, 422, 508, 508, 579, 579]}, "dispersion_cm-1": {"(ζ, 0, 0)": {"ζ = 0": [0, 0, 0, 31, 49, 74, 108, 128, 140, 140, 178, 198, 198, 212, 212, 233, 301, 350, 369, 408, 533, 534, 592, 592], "ζ = 1/8*": [27, 33, 49, 64, 73, 90, 116, 117, 138, 147, 192, 196, 210, 216, 228, 238, 299, 336, 371, 415, 519, 544, 586, 593], "ζ = 1/4*": [56, 59, 64, 83, 105, 112, 131, 131, 148, 148, 189, 204, 217, 233, 248, 280, 295, 319, 379, 437, 488, 559, 570, 592], "ζ = 3/8*": [64, 71, 74, 104, 114, 115, 141, 141, 153, 166, 176, 193, 235, 241, 268, 288, 320, 326, 396, 454, 470, 543, 569, 585], "ζ = 1/2": [66, 66, 94, 94, 122, 122, 149, 149, 158, 158, 178, 178, 243, 243, 280, 280, 336, 336, 422, 422, 508, 508, 577, 577]}, "(ζ, ζ, 0)": {"ζ = 0": [0, 0, 0, 31, 49, 74, 108, 128, 140, 140, 178, 198, 198, 212, 212, 233, 301, 350, 369, 408, 533, 534, 592, 592], "ζ = 1/8*": [28, 37, 51, 70, 74, 109, 116, 139, 144, 148, 206, 212, 214, 219, 235, 241, 298, 329, 371, 401, 507, 564, 566, 607], "ζ = 1/4": [37, 50, 66, 104, 109, 117, 117, 154, 174, 198, 222, 227, 238, 243, 261, 290, 296, 335, 376, 380, 460, 491, 614, 635], "ζ = 3/8*": [46, 50, 54, 76, 139, 142, 144, 154, 208, 220, 235, 239, 253, 264, 272, 283, 349, 351, 362, 382, 391, 411, 653, 659], "ζ = 1/2": [48, 48, 49, 49, 152, 152, 157, 157, 217, 217, 250, 250, 271, 271, 275, 275, 335, 335, 371, 371, 384, 384, 668, 668]}, "(0, 0, ζ)": {"ζ = 0": [0, 0, 0, 31, 31, 74, 108, 108, 131, 140, 140, 198, 198, 212, 212, 292, 301, 350, 369, 408, 408, 592, 592, 635], "ζ = 1/8*": [6, 6, 28, 31, 31, 75, 108, 108, 130, 140, 140, 198, 198, 211, 211, 286, 305, 350, 369, 408, 408, 592, 592, 635], "ζ = 1/4*": [12, 12, 29, 29, 54, 75, 108, 108, 126, 140, 140, 200, 200, 210, 210, 277, 311, 350, 369, 408, 408, 592, 592, 635], "ζ = 3/8*": [18, 18, 26, 26, 75, 76, 108, 108, 119, 140, 140, 201, 201, 209, 209, 271, 315, 350, 368, 409, 409, 592, 592, 635], "ζ = 1/2": [21, 21, 24, 24, 76, 85, 108, 108, 115, 140, 140, 202, 202, 208, 208, 268, 316, 350, 368, 409, 409, 592, 592, 635]}}, "density_of_states": {"bin_width_cm-1": 40, "percent_of_modes": [1, 13, 8, 14, 7, 11, 9, 6, 6, 6, 4, 3, 2, 2, 3, 3, 2]}, "mean_frequency_cm-1": 258, "mean_frequency_by_element_cm-1": {"Cu": 106, "Sc": 240, "O": 462, "S": 221}, "debye_temperature_of_the_mean_frequency_K": 494, "widest_gap_cm-1": 0, "zero_point_energy_meV_per_atom": 47.9, "vibrational_free_energy_meV_per_atom": {"50 K": 47, "100 K": 44, "200 K": 30, "298 K": 6, "600 K": -107, "1000 K": -314}, "vibrational_entropy_J_per_K_mol_atoms": {"50 K": 3.1, "100 K": 8.8, "200 K": 19.3, "298 K": 27.3, "600 K": 43.3, "1000 K": 55.7}, "isochoric_heat_capacity_J_per_K_mol_atoms": {"50 K": 5.4, "100 K": 11.6, "200 K": 18.5, "298 K": 21.3, "600 K": 23.9, "1000 K": 24.6}, "isochoric_specific_heat_at_298_K_J_per_g_K": 0.545, "mean_on_site_force_constant_N_per_m": {"Cu": 55, "Sc": 186, "O": 220, "S": 103}, "rms_displacement_along_one_axis_at_298_K_Å": {"Cu": 0.146, "Sc": 0.086, "O": 0.083, "S": 0.105}, "rms_displacement_along_one_axis_at_0_K_Å": {"Cu": 0.057, "Sc": 0.045, "O": 0.053, "S": 0.054}, "rms_displacement_by_axis_at_298_K_Å": {"Cu": {"c": 0.172, "perpendicular to c": 0.131}, "Sc": {"c": 0.086, "perpendicular to c": 0.085}, "O": {"c": 0.095, "perpendicular to c": 0.076}, "S": {"c": 0.087, "perpendicular to c": 0.113}}}, "structure": {"origin_choice": 2, "cell": {"a": 3.625, "c": 8.269}, "sites": [["Cu", "2a", 0.75, 0.25, 0], ["Sc", "2c", 0.25, 0.25, 0.3764], ["O", "2b", 0.75, 0.25, 0.5], ["S", "2c", 0.25, 0.25, 0.8123]], "relaxed_in": "r²SCAN", "starting_structure": "a calculated one from the Open Quantum Materials Database"}, "ground_state": {"method": "r²SCAN", "program": "dft", "energy_above_hull_meV_per_atom": 82, "magnetic_order": "none"}, "notes_on_the_results": {"notes": ["The zone's boundary is listed only where a wave doubles the cell. The softest mode there has 76% of its kinetic energy on Cu and 24% on S, and moves the atoms mostly perpendicular to c. Cu moves furthest.", "The spectrum has no gap wider than 6 cm⁻¹."]}, "run_times": {"this_property": ["r²SCAN single point, 9 runs (8 atoms, 256 k-points): 15 to 48 s each on 4 vCPUs (Intel Xeon), summing to 6.6 min.", "r²SCAN single point, 23 runs: from 10 s (16 atoms, 128 k-points) to 50 s (32 atoms, 64 k-points) on 16 vCPUs, summing to 11 min.", "r²SCAN DFPT permittivity and Born charges with their ground state (8 atoms, 128 k-points, 432-point k-mesh for the density and further k-points of its own for the field's response): 78 s on 4 vCPUs (Intel Xeon).", "phonopy, phonon spectrum and thermal properties from given force constants (8 atoms): 2 s on 4 vCPUs (AMD EPYC).", "phonopy, phonon density of states from given force constants (8 atoms): 2 s on 4 vCPUs (AMD EPYC).", "phonopy, phonon dispersion from given force constants (8 atoms): 2 s on 4 vCPUs (AMD EPYC).", "Together these used 3.6 vCPU-hours."]}}